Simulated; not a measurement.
{"formula": "Y2O2(CO3)", "space_group": "Ama2", "property": "elastic stiffness", "method": {"name": "r²SCAN, from the stresses under strains of about 1% with the atoms relaxed, at 0 K", "program": "dft", "known_error": "In our tests of r²SCAN on semiconductors and insulators without moments, the bulk modulus was typically 6% from the measured one (167 crystals), and the shear modulus 4%, mostly too high (57)."}, "notes": ["The constants are the independent ones, in Voigt's notation, with x along a and y in the plane of a and b.", "The first three moduli are a polycrystal's, as Hill's means of Reuss's and Voigt's bounds, and they give the sound speeds and the Debye temperature. The hydrostatic bulk modulus is a single crystal's, in the limit of zero pressure. The minimum conductivity is Cahill's estimate of what vibrations alone would carry in the same solid fully disordered, at high temperature, and isn't the crystal's.", "An elastically stable crystal can still have unstable vibrations.", "The remaining notes are on the crystal's structure and ground state.", "The gap in r²SCAN is typically 20 to 30% too narrow, by our tests."], "caution": "The crystal's structure or ground state is in some doubt; see the notes after the results.", "values": {"bulk_modulus_GPa": 139, "shear_modulus_GPa": 56.2, "young_modulus_GPa": 149, "poisson_ratio": 0.32, "elastically_stable": true, "elastic_constants_GPa": {"C11": 285, "C12": 93.6, "C13": 103, "C22": 183, "C23": 109, "C33": 184, "C44": 37.6, "C55": 80.4, "C66": 65.1}, "density_g_per_cm3": 4.62, "hydrostatic_bulk_modulus_GPa": 137, "bulk_modulus_bounds_GPa": [137, 140], "shear_modulus_bounds_GPa": [52.8, 59.6], "universal_anisotropy_index": 0.67, "bulk_over_shear_modulus": 2.46, "young_moduli_along_x_y_z_GPa": [218, 113, 109], "linear_compressibilities_along_x_y_z_per_TPa": [1.5, 3.03, 2.79], "longitudinal_sound_speed_km_per_s": 6.8, "transverse_sound_speed_km_per_s": 3.49, "mean_sound_speed_km_per_s": 3.91, "debye_temperature_K": 506, "minimum_lattice_thermal_conductivity_W_per_m_K": 1.5}, "structure": {"cell": {"a": 15.093, "b": 6.591, "c": 3.899}, "sites": [["Y", "8c", 0.0933, 0.1672, 0], ["C", "4b", 0.25, 0.0359, 0.3851], ["O", "4b", 0.25, 0.1265, 0.0981], ["O", "8c", 0.0575, 0.3315, 0.5021], ["O", "8c", 0.1744, 0.4929, 0.0208]], "relaxed_in": "r²SCAN", "starting_structure": "a calculated one from the Open Quantum Materials Database"}, "ground_state": {"method": "r²SCAN", "program": "dft", "energy_above_hull_meV_per_atom": 34, "magnetic_order": "none"}, "notes_on_the_results": {"notes": ["The remaining notes are on the crystal's structure and ground state.", "The crystal lies 34 meV per atom above another structure of this formula, one built by analogy with a form of La₂CO₅, in space group C2/c."]}, "run_times": {"this_property": ["r²SCAN relaxation in a fixed cell for the elastic constants, 7 runs (16 atoms, 128 k-points): from 8 s (3 steps) to 35 s (5 steps) on 16 vCPUs, summing to 2.4 min."]}}